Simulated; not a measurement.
{"material": "amorphous Si₂N₂O", "defect": "F in place of N", "method": "These results are calculated by density functional theory, in the hybrid HSE06 unless a key names another functional. The film is modelled by 6 periodic cells, with no surface, which were chosen from 32 for a low energy, a wide gap and few dangling bonds. First the learned potential PET-MAD-S 1.6 quenched 1 from the melt at about 60 K/ps, with springs to keep hot anions from pairing; learned NEP potentials quenched 5 from the melt at about 4 K/ps and a chosen density, with springs against gas molecules, and the learned PET-MAD-S 1.6 annealed those. r²SCAN then aged each by keeping whichever of over 100 local disturbances lowered it, and r²SCAN+rVV10 relaxed it to zero stress. Plain r²SCAN then relaxed its atoms once more. Each site is a random N atom of a cell. The film only relaxes about the defect, and isn't melted or annealed with it, so an impurity that was there during growth may be bonded otherwise. Our plane-wave PAW DFT code relaxed each charge at fixed volume and spin, first in r²SCAN (500 eV) from distorted starts and from the neighbouring charges' structures, and then in HSE06 (450 eV) from the best of those, at the k-point (¼, ¼, ¼), with Γ too for the band edges. Spin–orbit coupling and zero-point motion are left out. Charged cells have Kumagai and Oba's correction, and vertical levels that of Gake et al., both in our own code, with the film's dielectric constants from perturbation theory in r²SCAN, at Γ in one to three of its cells. A carrier that is trapped away from the defect gets a point charge of its own, even in a neutral cell. With a distant carrier the correction is rough, and can be off by more than the error stated below.", "known_error": "In our tests, mostly on vacancies, H and main-group guests in oxides and nitrides, a site's thermodynamic level in HSE06 moved by 0.05 eV in VASP at the same structures (root mean square), by 0.2 in a cell four times as large, and by 0.2 with 60% more starts, which moved a mean of six sites by 0.1. Most hardly moved, and a few by 1 eV or more. Those starts moved HSE06's vertical levels by 0.4 eV, and formation energies in both HSE06 and r²SCAN by 0.2, apart from two sites in Si₃N₄. Where we compared them, HSE06's gaps of such cells lay from about 1.5 eV under measured ones (SiO₂ and AlN) to about 1 over (Nb₂O₅), so whether a level near an edge is in a real film's gap isn't settled.", "check_against_measurements": "We found no measured level of an identified defect in an amorphous nitride. In HSE06, eleven vertical levels in amorphous oxides were 0.9 eV from measured absorption, photoemission and detrapping energies (root mean square), which misses our bar of 0.6, though an absorption also has the attraction that these leave out. The error in a change was 1.2 eV, against 2.1 for predicting none. HSE06's thermodynamic levels in two silicate glasses failed against redox potentials in melts: under 80% of pairs were in order, and changes were worse than predicting none. A melt compensates each charge and these cells don't, and the errors follow the defect's charge, by about 1 eV for each unit.", "warnings": ["Some of these results are doubtful; see the notes after them."], "definitions": "A level is the Fermi level at which two relaxed charges are equal in energy, whatever barrier lies between them. A vertical level keeps the atoms of its first charge, and has no attraction between electron and hole. Each method's edges are its own highest filled and lowest empty levels of the same cell with nothing added. They can be tail states, and they and the film's own traps can lie on the miscoordinated atoms that a fast quench leaves. U is the level at which a charge gains an electron less that at which it loses one. It is given only at sites where every carrier is on or beside the defect, so its mean needn't be the difference of the mean levels. A carrier counts as spread if under about half of it lies in a sphere of 15 atoms' volume. So small a cell can't hold a shallow, hydrogen-like state. A state with no unpaired electron is spin-restricted. Each method has its own state of each charge, which is the lowest that it found, except that one with a spread carrier has to be 0.7 eV lower to count, and one with a carrier trapped elsewhere 0.5 eV. Charges that weren't tried can be lower, as the film itself can trap further carriers. A bond is any contact within 0.45 Å of the covalent radii's sum that no third atom bridges at over 80°. But two cations, or two anions, that have two N or O neighbours in common count as bonded only if they share a filled orbital near the gap. Formation energies have the Fermi level at the method's own valence edge, and exchange atoms with F₂ molecules and N₂ molecules. They leave out what the glass itself gained, where undoing the defect shows a gain. An atom's spin or share is that in its Voronoi cell. Where a state lists contacts between the film's cations, two that have an N or O neighbour in common appear only if they share a filled orbital near the gap. A real bond can be missing from that list.", "charges_tried": ["+2", "+1", "0", "−1"], "site": "3 of 6", "place_angstrom": [1.55, 3.73, 10.6], "bonds_of_the_N_that_was_there_in_r2scan": "Si at 1.72, Si at 1.73, Si at 1.76 Å", "the_host_cells_atoms_by_number_of_bonds_in_r2scan": {"N": {"2": 1, "3": 42, "4": 1}, "O": {"2": 22}, "Si": {"4": 44}}, "structure_before_relaxing_made_from_the_r2scan_host": {"lattice_angstrom": [[10.882, 0.043, 0.028], [0.043, 10.531, -0.112], [0.028, -0.112, 10.928]], "positions_angstrom": {"N1": [3.54, 1.75, 7.59], "N2": [4.37, 1.35, 4.31], "N3": [6.91, 5.54, 5.62], "N4": [8.77, 7.48, 9.7], "N5": [7.25, 0.51, 3.97], "N6": [9.35, 7.92, 1.51], "N7": [2.83, 6.59, 3.69], "N8": [6.58, 8.0, 3.61], "N9": [4.87, 3.47, 5.88], "N10": [1.33, 0.74, 10.61], "N11": [2.66, 8.43, 6.0], "N12": [3.5, 10.51, 1.54], "N13": [9.22, 5.3, 0.28], "N14": [0.47, 10.29, 5.78], "N15": [8.69, 10.05, 10.65], "N16": [6.85, 6.48, 1.31], "N17": [10.92, 7.11, 3.71], "N18": [3.89, 5.09, 1.37], "N19": [2.04, 6.16, 10.32], "N20": [1.95, 9.88, 8.11], "N21": [6.34, 1.31, 6.62], "N22": [5.47, 5.63, 9.98], "N23": [1.88, 7.98, 1.6], "N24": [10.77, 5.55, 8.6], "N25": [2.93, 4.0, 3.85], "N26": [4.69, 7.68, 1.34], "N27": [8.09, 1.67, 8.77], "N28": [4.8, 7.43, 5.56], "N29": [6.72, 2.89, 4.08], "N30": [7.58, 9.65, 8.17], "N31": [2.05, 2.85, 5.73], "N32": [10.25, -0.04, 8.55], "N33": [5.35, 5.42, 3.75], "N34": [8.02, 5.11, 8.52], "N35": [9.54, 5.86, 6.01], "N36": [0.86, 2.49, 1.92], "N37": [0.3, 8.65, 10.29], "N38": [3.69, 9.12, 3.49], "N39": [7.3, 3.44, 10.73], "N40": [10.88, 4.27, 4.09], "N41": [4.73, 9.72, 7.41], "N42": [5.84, 3.13, 8.7], "N43": [8.96, 3.05, 2.29], "O44": [6.29, 0.71, 10.39], "O45": [0.34, 7.77, 7.07], "O46": [1.95, 0.72, 3.89], "O47": [6.03, 8.27, 9.91], "O48": [2.86, 8.91, 10.51], "O49": [10.34, 1.63, 4.09], "O50": [3.95, 7.26, 8.25], "O51": [1.28, 5.48, 6.0], "O52": [9.19, 1.22, 6.46], "O53": [0.64, 2.01, 7.7], "O54": [7.22, 1.41, 1.57], "O55": [8.78, 5.78, 3.1], "O56": [8.95, 8.87, 4.18], "O57": [8.04, 3.49, 6.53], "O58": [10.03, 2.57, 10.71], "O59": [1.28, 5.42, 1.89], "O60": [6.84, 9.31, 5.75], "O61": [6.55, 7.17, 7.9], "O62": [6.74, 9.43, 1.44], "O63": [3.84, 0.51, 9.84], "O64": [0.08, 9.72, 2.98], "O65": [2.2, 4.15, 8.12], "Si66": [9.97, 5.73, 4.25], "Si67": [1.35, 4.88, 9.32], "Si68": [1.69, 7.78, 10.83], "Si69": [1.44, 6.79, 2.74], "Si70": [4.1, 8.18, 6.9], "Si71": [7.39, 8.16, 8.93], "Si72": [6.05, 1.45, 4.75], "Si73": [6.26, 7.97, 1.94], "Si74": [8.14, 5.13, 6.73], "Si75": [8.88, 3.58, 0.58], "Si76": [2.27, 5.05, 0.65], "Si77": [10.57, 2.9, 3.01], "Si78": [2.83, 0.15, 0.1], "Si79": [5.19, 6.1, 0.76], "Si80": [2.08, 2.7, 7.38], "Si81": [3.43, 8.73, 1.81], "Si82": [6.05, 4.27, 4.82], "Si83": [6.04, 6.73, 4.68], "Si84": [7.97, 2.02, 7.12], "Si85": [0.76, 10.09, 9.39], "Si86": [3.78, 5.25, 3.12], "Si87": [1.28, 9.05, 6.69], "Si88": [0.08, 6.16, 6.92], "Si89": [3.43, 7.88, 4.6], "Si90": [3.47, 0.17, 8.29], "Si91": [5.33, 7.04, 9.05], "Si92": [7.73, 2.02, 2.98], "Si93": [10.62, 0.82, 7.11], "Si94": [6.78, 2.12, 9.77], "Si95": [1.5, 4.24, 4.89], "Si96": [6.36, 10.09, 7.05], "Si97": [6.67, 4.49, 9.46], "Si98": [7.17, 0.12, 0.64], "Si99": [3.39, 0.25, 3.37], "Si100": [0.43, 0.3, 4.22], "Si101": [3.54, 2.79, 4.89], "Si102": [10.03, 8.44, 3.06], "Si103": [8.55, 6.32, 1.54], "Si104": [0.7, 2.42, 0.31], "Si105": [5.05, 2.54, 7.3], "Si106": [9.27, 5.8, 9.52], "Si107": [8.68, 0.1, 9.11], "Si108": [9.56, 8.53, 10.86], "Si109": [7.42, 9.37, 4.25], "F110": [1.55, 3.73, 10.6]}}, "gap_in_hse06_ev": 4.23, "gap_in_r2scan_ev": 3.28, "levels": [{"charges": "+2/+1", "above_valence_edge_in_hse06_ev": 1.26, "below_conduction_edge_in_hse06_ev": 2.97, "above_valence_edge_in_r2scan_ev": 0.55, "notes_on_hse06": ["Here the spin changes on the atoms beside the F, and hardly on the F itself."]}, {"charges": "+1/0", "above_valence_edge_in_hse06_ev": 1.6, "below_conduction_edge_in_hse06_ev": 2.63, "above_valence_edge_in_r2scan_ev": 1.02, "notes_on_hse06": ["Here a carrier lies mainly on the film's atoms beyond the defect's first neighbours at charge 0, in a trap that the film has anyway or that the defect made."]}, {"charges": "0/−1", "above_valence_edge_in_hse06_ev": 3.52, "below_conduction_edge_in_hse06_ev": 0.71, "above_valence_edge_in_r2scan_ev": 2.69, "notes_on_hse06": ["Here a carrier lies mainly on the film's atoms beyond the defect's first neighbours at charge 0 and −1, in a trap that the film has anyway or that the defect made."]}], "vertical_levels": [{"from_charge": "+2", "to_charge": "+1", "above_valence_edge_in_hse06_ev": 3.04, "below_conduction_edge_in_hse06_ev": 1.19}, {"from_charge": "+1", "to_charge": "+2", "above_valence_edge_in_hse06_ev": -0.92, "below_conduction_edge_in_hse06_ev": 5.15, "notes_on_hse06": ["Here it lies within the valence band."]}, {"from_charge": "+1", "to_charge": "0", "above_valence_edge_in_hse06_ev": 3.3, "below_conduction_edge_in_hse06_ev": 0.93}], "states_in_hse06": [{"charge": "+2", "unpaired_electrons": 0, "lowest_of_the_charges_tried_at_fermi_levels": "below 1.26 eV", "formation_energy_in_hse06_ev": -2.61, "formation_energy_in_r2scan_ev": -1.33, "correction_included_in_hse06_ev": 1.08, "bonds_of_the_added_F": "Si at 1.60 Å", "unpaired_electrons_tried_in_either_method": [0], "starts": {"HSE06": 1, "r²SCAN": 8}, "largest_force_ev_per_angstrom": 0.01, "relaxed_positions_of_atoms_that_moved_over_0.15_angstrom": {"N10": [1.26, 0.59, 10.65], "N24": [10.73, 5.7, 8.52], "O65": [2.12, 4.04, 8.34], "Si67": [1.36, 5.23, 9.05], "Si76": [2.45, 5.1, 0.69], "Si88": [0.02, 6.25, 6.8], "Si104": [0.41, 1.93, 0.51], "F110": [2.2, 3.61, 10.85]}}, {"charge": "+1", "unpaired_electrons": 1, "carriers": "on or beside the defect", "lowest_of_the_charges_tried_at_fermi_levels": "above 1.26 eV and below 1.60 eV", "formation_energy_in_hse06_ev": -1.35, "formation_energy_in_r2scan_ev": -0.78, "correction_included_in_hse06_ev": 0.28, "bonds_of_the_added_F": "Si at 1.63 Å", "atoms_with_most_spin": [{"atom": "Si76", "spin": 0.63, "from_the_added_atom_angstrom": 2.6, "bonds": "O at 1.65, N at 1.73, N at 1.81 Å"}], "other_minima": [{"uncorrected_energy_over_this_in_hse06_ev": -0.23, "unpaired_electrons": 1, "carriers": "some trapped elsewhere in the film"}], "unpaired_electrons_tried_in_either_method": [1], "starts": {"HSE06": 2, "r²SCAN": 15}, "largest_force_ev_per_angstrom": 0.038, "relaxed_positions_of_atoms_that_moved_over_0.15_angstrom": {"N10": [1.23, 0.6, 10.64], "N18": [4.04, 5.14, 1.44], "O58": [9.78, 2.28, 10.84], "O65": [2.2, 4.08, 8.26], "Si67": [1.24, 4.97, 9.23], "Si76": [2.48, 5.01, 0.69], "Si104": [0.35, 1.97, 0.44], "F110": [0.68, 3.75, 10.15]}}, {"charge": "0", "unpaired_electrons": 0, "carriers": "some trapped elsewhere in the film", "lowest_of_the_charges_tried_at_fermi_levels": "above 1.60 eV and below 3.52 eV", "formation_energy_in_hse06_ev": 0.25, "formation_energy_in_r2scan_ev": 0.24, "bonds_of_the_added_F": "Si at 1.68, Si at 2.01 Å", "shortest_new_or_shortened_unbridged_contacts_between_the_films_cations": ["Si67–Si76 at 2.25 Å"], "trapped_pairs": [{"what": "a pair of electrons", "mainly_on": [{"atom": "Si76", "share": 0.3, "from_the_added_atom_angstrom": 3.0, "bonds": "O at 1.66, N at 1.79, N at 1.81, Si at 2.25 Å"}, {"atom": "N19", "share": 0.16, "from_the_added_atom_angstrom": 3.5, "bonds": "Si at 1.69, Si at 1.76, Si at 1.81 Å"}, {"atom": "Si67", "share": 0.15, "from_the_added_atom_angstrom": 2.0, "bonds": "O at 1.65, N at 1.76, N at 1.81, F at 2.01, Si at 2.25 Å"}]}], "other_minima": [{"uncorrected_energy_over_this_in_hse06_ev": 0.21, "unpaired_electrons": 0}], "unpaired_electrons_tried_in_either_method": [0, 2], "starts": {"HSE06": 3, "r²SCAN": 24}, "largest_force_ev_per_angstrom": 0.028, "relaxed_positions_of_atoms_that_moved_over_0.15_angstrom": {"N10": [1.21, 0.64, 10.66], "N36": [0.75, 2.7, 1.73], "O58": [9.63, 2.19, 10.92], "O65": [2.22, 4.06, 8.26], "Si67": [1.43, 4.88, 9.45], "Si75": [8.72, 3.52, 0.66], "Si76": [2.37, 5.1, 0.55], "Si104": [0.34, 2.17, 0.26], "F110": [0.63, 3.09, 9.9]}}, {"charge": "−1", "unpaired_electrons": 1, "carriers": "some trapped elsewhere in the film", "lowest_of_the_charges_tried_at_fermi_levels": "above 3.52 eV", "formation_energy_in_hse06_ev": 3.78, "formation_energy_in_r2scan_ev": 2.93, "correction_included_in_hse06_ev": 0.33, "bonds_of_the_added_F": "Si at 1.68, Si at 2.02 Å", "shortest_new_or_shortened_unbridged_contacts_between_the_films_cations": ["Si67–Si76 at 2.25 Å"], "atoms_with_most_spin": [{"atom": "Si92", "spin": 0.57, "from_the_added_atom_angstrom": 5.6, "bonds": "O at 1.66, N at 1.78, N at 1.80, N at 2.13 Å"}], "trapped_pairs": [{"what": "a pair of electrons", "mainly_on": [{"atom": "Si76", "share": 0.28, "from_the_added_atom_angstrom": 3.0, "bonds": "O at 1.66, N at 1.78, N at 1.81, Si at 2.25 Å"}, {"atom": "N19", "share": 0.15, "from_the_added_atom_angstrom": 3.6, "bonds": "Si at 1.69, Si at 1.76, Si at 1.81 Å"}, {"atom": "Si67", "share": 0.15, "from_the_added_atom_angstrom": 2.0, "bonds": "O at 1.65, N at 1.76, N at 1.81, F at 2.02, Si at 2.25 Å"}, {"atom": "N36", "share": 0.11, "from_the_added_atom_angstrom": 2.8, "bonds": "Si at 1.61, Si at 1.66 Å"}]}], "unpaired_electrons_tried_in_either_method": [1], "starts": {"HSE06": 2, "r²SCAN": 26}, "largest_force_ev_per_angstrom": 0.021, "relaxed_positions_of_atoms_that_moved_over_0.15_angstrom": {"N5": [6.97, 0.3, 3.98], "N19": [2.09, 6.31, 10.27], "N36": [0.81, 2.75, 1.71], "N40": [10.95, 4.4, 4.05], "N43": [8.95, 3.28, 2.36], "O49": [10.57, 1.82, 4.07], "O54": [7.42, 1.42, 1.66], "O58": [9.65, 2.23, 10.91], "O60": [6.89, 9.14, 5.87], "O64": [-0.04, 9.82, 2.95], "O65": [2.22, 4.08, 8.26], "Si67": [1.43, 4.9, 9.45], "Si75": [8.75, 3.56, 0.67], "Si77": [10.59, 3.07, 2.95], "Si92": [7.96, 1.98, 3.13], "Si104": [0.36, 2.19, 0.26], "F110": [0.66, 3.08, 9.87]}}], "notes_on_the_results": {"warnings": ["In Si₃N₄, in both HSE06 and r²SCAN, a longer search lowered a few sites of defects in place of N by 2 eV or more, as the network rebonded about them, so these formation energies are the least settled."]}}